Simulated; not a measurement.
{"formula": "Na3LiHf2O6", "space_group": "C2/m", "property": "spin–orbit splittings at the band edges", "method": {"name": "r²SCAN with spin–orbit coupling", "program": "dft", "known_error": "In our tests on 11 semiconductors with no atom heavier than tellurium, r²SCAN's split-off energies were typically 5% under the measured ones (in Carrier and Wei, arXiv:cond-mat/0403409), while its gaps are usually too narrow, and its spin splittings have had only one test against measurement (Sakano et al., arXiv:1205.3005)."}, "notes": ["The bands, and so the gap, were made self-consistent with spin–orbit coupling, with no atom moved.", "The crystal has an inversion, which with time reversal keeps every level twofold, so no band's spins are split.", "Coordinates of k are in the reciprocal axes of the conventional cell.", "The remaining notes are on the crystal's structure and ground state.", "The gap in r²SCAN is typically 20 to 30% too narrow, by our tests."], "values": {"r²SCAN_gap_without_the_coupling_eV": 5.42, "r²SCAN_gap_with_the_coupling_eV": 5.38, "valence_top_at": "Γ", "conduction_bottom_at": "zone-boundary point k = (0, 1, 0)", "valence_spin_splitting_meV": 0, "valence_spin_splitting_coefficient_α_eV_Å": 0, "conduction_spin_splitting_meV": 0, "conduction_spin_splitting_coefficient_α_eV_Å": 0}, "structure": {"cell": {"a": 5.485, "b": 9.483, "c": 5.713, "beta": 108.71}, "sites": [["Na", "2a", 0, 0, 0], ["Na", "4g", 0, 0.3431, 0], ["Li", "2d", 0, 0.5, 0.5], ["Hf", "4h", 0, 0.1675, 0.5], ["O", "4i", 0.2127, 0, 0.7097], ["O", "8j", 0.2491, 0.3211, 0.7096]], "relaxed_in": "r²SCAN", "starting_structure": "a calculated one from the Alexandria database"}, "ground_state": {"method": "r²SCAN", "program": "dft", "energy_above_hull_meV_per_atom": 4, "magnetic_order": "none"}, "notes_on_the_results": {"notes": ["Without the coupling, neither edge is a threefold level that lies clear of the other bands, so no split-off energy is given."]}, "run_times": {"this_property": ["r²SCAN+SOC single point with band energies (12 atoms, 80 k-points, with a search for the band edges over many further k-points): 18 s on 16 vCPUs (Intel Xeon)."]}}